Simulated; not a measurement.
{"material": "amorphous Sb₅₇Se₃₀Te₁₃", "family": "selector and phase-change alloys", "design": {"base": "Sb", "second": "Te", "second_percent": 13, "third": "Se", "third_percent": 30, "fourth": null, "fourth_percent": 0}, "nominal_atomic_percent": {"Sb": 57.0, "Se": 30.0, "Te": 13.0}, "method": "A learned potential (a NEP) cooled 6 melts of about 100 atoms (starting temperature 1200 K) at 0.7 to 6.3 K/ps, under 0.3 GPa, and another, PET-MAD, annealed them. r²SCAN+rVV10 then relaxed each glass's atoms and volume at 0 K. The melts were cooled under a load, which was chosen to bring six trial glasses near their measured densities. So fast a quench leaves more disorder than a real glass has, and the composition may really crystallise or unmix. The cells were relaxed in r²SCAN+rVV10 at one k-point, without spin, first by VASP and then more tightly by our DFT code, which moved a cell's atoms by up to 0.52 Å. The density, the neighbours, the spectrum and HSE06's levels are our DFT code's, of the cells as it left them. The moduli, the formation energy and any dielectric constant are VASP's, of the cells as VASP had left them. A cell counts as relaxed if no force is over 0.15 eV/Å. A learned potential proposes how the ions follow a strain or a field, and directions in which it slides are pinned. That can leave one cell's modulus a fifth too high. The moduli are Voigt's averages, an upper bound. Neighbours are counted within 0.4 Å of the sum of their covalent radii but not across four-membered rings, and their means are over the atoms. The mean bond length averages each kind of bond's median. The formation energy is from the elements' crystals and molecules, whose runs had their own cutoff and k-meshes, with no correction. The electrons' responses are plain r²SCAN's. The spectrum is our DFT code's, of independent electrons on a 2×2×2 mesh, with the empty bands raised by HSE06's shift. Tauc's line is fitted where α is 100,000 to 400,000 per cm. The index is at 1550 nm, from that spectrum alone. The index leaves out the defects' absorption, below the Tauc gap or under 0.25 eV in r²SCAN. A nearly gapless cell's index can be a fifth from the others'. The gap between a cell's HSE06 levels is left out where its gap at Γ in r²SCAN+rVV10 is under 0.25 eV, as such a cell may have a lower state with spin. In plain r²SCAN the mean gap of the cells whose HSE06 gaps are given is 0.43 eV at Γ, but 0.16 eV on the spectrum's mesh, so a gap at Γ can overstate a cell's band gap.", "check_against_measurements": {"summary": "Against measurements on chalcogenide films and glasses, this method's mean error, and its root-mean-square error in a change, were: density 3% low and 4% (32 cases, and 1 with no value); Young's modulus 14% low and 20% (32 cases); index 7% high and 11% (18 cases); dielectric constant κ 4% high and 24% (8 cases, and 2 with no value); Tauc gap 22% low and 29% (27 cases). Over amorphous materials of all sorts, they were 1% high and 2% for 50 bond lengths, and 1% high and 13% for 53 coordination numbers. Between like materials the Tauc gap did no better than predicting no change. There were too few cases to judge dielectric constant κ. No formation energy or thermal conductivity was compared. The check didn't have our DFT code's relaxation, spectra and levels, so the errors with those are untested.", "properties": {"density": {"bar": "met", "least_change_taken_as_resolved": "10%"}, "Young's modulus": {"bar": "missed, with an error in a change of 20%, against a bar of 13% and 44% for predicting no change", "least_change_taken_as_resolved": "22%"}, "refractive index": {"bar": "missed, with an error in a change of 11%, against a bar of 3.5% and 22% for predicting no change", "least_change_taken_as_resolved": "13%"}, "mean bond length": {"bar": "missed, with an error in a change of 2.7% among films, against a bar of 2% and 22% for predicting no change", "least_change_taken_as_resolved": "4%"}, "mean coordination number": {"bar": "missed, with an error in a change of 13% (15% among films), against a bar of 10% and 69% for predicting no change", "least_change_taken_as_resolved": "17%"}}, "failed": {"Tauc gap, between like materials": "an error in a change of 29%, against a bar of 9% and 24% for predicting no change"}}, "caution": "Some of these results are doubtful; see the notes after them.", "density_g_per_cm3": {"mean": 5.735, "standard_error": 0.019, "cells": 5}, "youngs_modulus_gpa": null, "refractive_index": {"mean": 4.787, "standard_error": 0.051, "cells": 5}, "tauc_gap_ev": {"mean": 0.517, "standard_error": 0.057, "cells": 5}, "mean_coordination": {"mean": 2.786, "standard_error": 0.015, "cells": 5}, "mean_bond_length_angstrom": {"mean": 2.789, "standard_error": 0.003, "cells": 5}, "formation_energy_ev_per_atom": {"mean": -0.044, "standard_error": 0.001, "cells": 5}, "reuss_lower_bound_on_youngs_modulus_gpa": null, "neighbours": {"Sb": {"Sb": {"number": 1.592, "median_distance_angstrom": 2.921}, "Se": {"number": 1.12, "median_distance_angstrom": 2.647}, "Te": {"number": 0.532, "median_distance_angstrom": 2.892}}, "Se": {"Sb": {"number": 2.12, "median_distance_angstrom": 2.647}}, "Te": {"Sb": {"number": 2.323, "median_distance_angstrom": 2.892}}}, "spectrum": {"note": "Near and below the gap it includes the defect states that so fast a quench leaves. There one cell's transition can dominate, and so coarse a mesh can exaggerate it. Points that those lowest transitions dominate are left out.", "photon_energy_ev": [1.0, 1.5, 2.0, 2.5, 3.0, 3.5], "epsilon_2": [9.039, 13.714, 17.92, 19.883, 19.12, 17.126]}, "each_cells_hse06_gap_between_levels_at_gamma_ev": [0.445, 0.756, 0.412, 0.706, null], "hse06_shift_of_the_spectrum_ev": 0.233, "each_cells_refractive_index": [4.663, 4.73, 4.87, 4.943, 4.748], "notes_on_the_results": {"why_null": "Values of youngs_modulus_gpa and reuss_lower_bound_on_youngs_modulus_gpa that aren't known to be sound are left out.", "remarks": ["1 of the 6 melts showed Bragg peaks at first, and ended amorphous only when cooled again, faster.", "1 of the 6 melts ended with crystallites or stacked layers, and is left out.", "Cell 1 gave no response to a field. As VASP had left it, its gap in r²SCAN is under 0.25 eV, which is too narrow for a finite field.", "Cell 2 gave no response to a field. The electrons didn't reach self-consistency.", "Cell 3 gave no response to a field. As VASP had left it, its gap in r²SCAN is under 0.25 eV, which is too narrow for a finite field.", "HSE06's highest filled and lowest empty levels at Γ may be a defect's.", "HSE06's shift is how much further apart it puts the six levels on each side of the gap, on average, than r²SCAN does.", "Tauc's line is fitted to the cells' mean r²SCAN spectrum of independent electrons, raised by HSE06's shift, where α is 100,000 to 400,000 cm⁻¹.", "The cells that have a spectrum have a mean density of 5.735 g/cm³.", "These cells' mean spectrum absorbs at the index's wavelength (α is about 60,000 cm⁻¹), so that figure is the real part."]}, "run_times": ["melt and quench on a learned NEP in LAMMPS, and an anneal on PET-MAD-S 1.6, 6 runs (99 to 101 atoms): 722 to 980 s each on 4 vCPUs (AMD EPYC).", "r²SCAN+rVV10 relaxation in our DFT code, 5 runs (99 to 101 atoms): 157 to 331 s each on 8 vCPUs (AMD EPYC, Intel Xeon).", "r²SCAN optical spectrum and HSE06 levels in our DFT code, 5 runs (99 to 101 atoms): 121 to 201 s each on 16 vCPUs (AMD EPYC)."]}